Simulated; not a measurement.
{"formula": "Sc5Sn2Si2", "space_group": "Cmce", "property": "optical response and colour of a metal", "method": {"name": "r²SCAN", "program": "dft", "known_error": "In our tests on 21 metals, its reflectance near 633 nm missed the measured one by 4 percentage points in the median, but by 19 to 28 in copper, TiN and AuAl₂, and in an earlier test by 38 in VN."}, "notes": ["The spectrum is that of independent particles, without local fields or spin–orbit coupling. The free electrons' damping isn't calculated, but taken as 0.1 eV. The transitions between bands are smeared by 0.1 eV, and their lifetimes, which would smooth peaks and dips, are left out.", "A reflectance is a flat surface's at normal incidence, and the colour is that of its mirror reflection in daylight. They and ε are means over polarisations. The film is free-standing and has that mean ε, and the sunlight is AM1.5G. The sphere is far smaller than the wavelength, and a value for a range is a mean over photon energy.", "The lowest plasmon is taken as the first energy at which ε₁ rises through zero with an ε₂ under 2, or under 5 if that zero is sharp. The strongest peak of energy loss can lie far higher. Over 8 eV ε₁ often grazes zero, so the plasmon can be many eV wide, and another zero could have counted. Its energy hasn't been tested against measurement."], "values": {"unscreened_plasma_energy_of_free_electrons_eV": 2.36, "least_unscreened_plasma_energy_over_polarisations_eV": 1.63, "polarisation_of_plasmon_and_onset": "along c", "lowest_plasmon_eV": 15.06, "interband_onset_eV": null, "reflectance_percent": {"450 nm": 44, "550 nm": 45, "633 nm": 46, "650 nm": 46}, "permittivity_at_633_nm": {"ε1": 3.8, "ε2": 15}, "interband_ε2": {"0.5 eV": 47, "0.75 eV": 43, "1 eV": 32, "1.25 eV": 21, "1.5 eV": 16, "2 eV": 15, "3 eV": 13, "5 eV": 9.9}, "colour_CIELAB": {"L*": 73, "a*": 1, "b*": 1, "C*": 2}, "sunlight_absorbed_by_an_opaque_piece_percent": 49, "daylight_through_a_10_nm_film_percent": 31, "width_of_hyperbolic_range_eV": 0.0, "absorption_of_a_small_sphere_in_water_um2_per_um3": {"400 to 700 nm": 16, "700 to 1350 nm": 6.6}, "mean_interband_ε2_from_800_to_2500_nm": 32}, "structure": {"cell": {"a": 14.335, "b": 7.375, "c": 7.302}, "sites": [["Sc", "4a", 0, 0, 0], ["Sc", "16g", 0.1249, 0.1715, 0.3281], ["Sn", "8d", 0.2132, 0, 0], ["Si", "8f", 0, 0.1267, 0.6267]], "relaxed_in": "r²SCAN", "starting_structure": "a calculated one from the Alexandria database"}, "ground_state": {"method": "r²SCAN", "program": "dft", "energy_above_hull_meV_per_atom": 21, "magnetic_order": "none"}, "notes_on_the_results": {"notes": ["The free electrons' plasma energy is 2.36 eV (1.6 along a, 2.3 along b and 2.9 along c). The plasmon is given for light polarised along c, where the crystal conducts best. That polarisation's ε₁ first rises through zero at 0.39 eV, but with an ε₂ of 46 that is too damped to count as a plasmon. The lowest zero that is sharp, or has little loss, is the plasmon at 15.06 eV.", "Up to 8 eV, the mean ε₂ of the transitions between bands has a local peak of 49 at 0.6 eV. For light polarised along c, the ε₂ of the transitions between bands is already over 1 at 0.3 eV, the lowest energy that is looked at, so no onset is given. A clear window, in which it stays under 1 just above the plasmon, is looked for only where the plasmon lies under 5 eV.", "At 633 nm, depending on the polarisation, it reflects 48% along a, 44% along b and 45% along c, a contrast of 4 points.", "The absorption of a small sphere of it in water has no strong, clear peak between 0.5 and 5 eV, but rises to 45 μm² per μm³ by 5 eV. The sphere's plasmon needs ε₁ near −3.5 and a small ε₂.", "From 0.74 eV to 1.46 eV, ε₁ is negative for one polarisation and positive for another, and that is the widest of several such stretches. But to count as hyperbolic it has to be larger in size than ε₂ in both, and no such range is 0.05 eV wide. Within that stretch it comes nearest at 1.02 eV, where ε is 7.7 + 32i along a, −1.7 + 27i along b and −8.5 + 37i along c."]}, "run_times": {"this_property": ["r²SCAN single point with independent-particle optics (18 atoms, 144 k-points, 36-point k-mesh for the optics, 252 bands, k·p interpolation between the k-points): 46 s on 16 vCPUs (AMD EPYC)."]}}